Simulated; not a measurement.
{"formula": "CsIr(PO4)2", "space_group": "C2/m", "property": "band gap", "method": {"name": "HSE06, without phonons or spin–orbit coupling", "program": "The DFT code (and the DFT code for the ground state's spin–orbit coupling)", "known_error": "In our one test on a magnet of a 4d or 5d metal HSE06's gap was about 2 eV wider than the measured one, and in 44 magnetic insulators of 3d metals it missed by 0.7 eV on average."}, "notes": ["Whether the gap is direct is judged in the zone of the magnetic cell, which is twice as large as the crystal's primitive cell and folds its bands.", "HSE06 with spin–orbit coupling isn't set up here for magnets.", "Spin–orbit coupling, which is left out, may change this gap.", "An atomic sphere holds only a third to three quarters of a 4d or 5d ion's spin.", "The remaining notes are on the crystal's structure and ground state.", "The ground state's two gaps alone don't show whether spin–orbit coupling has inverted the bands.", "The magnetic orders were compared without spin–orbit coupling, which is strong on Ir, and can change which is lowest.", "r²SCAN can choose the wrong magnetic order, or give one to a crystal that really has none."], "caution": "Some of these results are doubtful; see the notes after them.", "values": {"band_gap_eV": 1.53, "gap_type": "indirect, but nearly direct", "least_direct_gap_eV": 1.55, "band_gap_with_spin_orbit_eV": null, "sizes_of_the_largest_moments_within_atomic_spheres_μB": {"Ir": 0.84}}, "structure": {"cell": {"a": 8.108, "b": 5.215, "c": 8.766, "beta": 96.35}, "sites": [["Cs", "2a", 0, 0, 0], ["Ir", "2c", 0, 0, 0.5], ["P", "4i", 0.3743, 0, 0.6763], ["O", "4i", 0.2412, 0, 0.5339], ["O", "4i", 0.3177, 0, 0.831], ["O", "8j", 0.0113, 0.2616, 0.3426]], "relaxed_in": "r²SCAN", "starting_structure": "a calculated one, made by putting other elements into a structure from the Materials Project or the Crystallography Open Database and relaxing it with the learned potential PET-OMat"}, "ground_state": {"method": "r²SCAN", "program": "The DFT code, and the DFT code for spin–orbit coupling, in r²SCAN's locally collinear form", "energy_above_hull_meV_per_atom": 11, "band_gap_eV": 0.4, "band_gap_with_spin_orbit_eV": 0.25, "magnetic_order": "antiferromagnetic"}, "notes_on_the_results": {"notes": ["HSE06 can hold up moments and open a false gap in a compound of a 4d or 5d metal that is really a metal, as many ruthenates and molybdates are.", "The remaining notes are on the crystal's structure and ground state.", "In its magnetic order, a distortion shifts atoms by up to 0.01 Å, which is averaged out in the structure that is given.", "By the formula's charges, its Ir has four 5d electrons, and in an octahedron spin–orbit coupling usually leaves such an ion with no moment (J = 0). So the real crystal may well have no moments on Ir, and no order of them. In our tests K₂OsBr₆ and Ba₂YIrO₆ kept their moments even with the coupling, though both are really non-magnetic (Warzanowski et al., doi:10.1103/PhysRevB.108.125120, 2023; and Hammerath et al., arXiv:1707.06027, 2017).", "The two runs' gaps are 0.25 eV with the coupling and 0.42 eV without it. The gap with the coupling is given as it stands, so its difference from the ground state's own gap includes the change of PAW data. The spins' common axis was held where it started, and another may be lower in energy.", "With spin–orbit coupling, Ir's spin density can point many ways within each atom, and r²SCAN has no unique form for that. The run with it takes the locally collinear form, which follows the spin's direction at each point. The gap and Ir's spin can depend strongly on that choice, and on the code. The projected form, which is the DFT code's default and takes only the spin along one axis, tends to give narrower gaps, and the multicollinear form wider ones. None is known to be the most accurate."]}, "run_times": {"this_property": ["HSE06 single point with band energies (24 atoms, 24 k-points, bands at 6 k-points, spin-polarised): 36 s on 16 vCPUs (AMD EPYC)."]}}